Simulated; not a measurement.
{"formula": "Ba2MgBiAs", "space_group": "Cmc2_1", "property": "Pockels effect", "method": {"name": "r²SCAN perturbation theory for χ⁽²⁾, the Raman tensors and the Born charges, and r²SCAN+rVV10 finite displacements for the vibrations at Γ, in a clamped cell at 0 K and at low optical frequency", "program": "The DFT code, with our own scripts for combining those by Veithen, Gonze and Ghosez's formula", "known_error": "The error of these figures isn't known, since our tests against measurement counted no such run."}, "notes": ["If spin–orbit coupling, which this response leaves out, makes the real gap narrower than r²SCAN's is without it, the electrons' response is probably larger, and if it closes or inverts the gap these values don't hold.", "The remaining notes are on the crystal's structure and ground state.", "The ground state's two gaps alone don't show whether spin–orbit coupling has inverted the bands.", "Without spin–orbit coupling, the gap in r²SCAN+rVV10 of a compound of Pb, Bi or Po can be far wider than the real one, as it is in PbTe and Bi₂Te₃.", "With spin–orbit coupling a gap in r²SCAN+rVV10 is usually too narrow, unless the bands are inverted, so it needn't be nearer the real one than the gap without."], "caution": "Some of these results are doubtful; see the notes after them.", "structure": {"cell": {"a": 4.736, "b": 17.723, "c": 8.577}, "sites": [["Ba", "4a", 0, 0.041, 0], ["Ba", "4a", 0, 0.2171, 0.3622], ["Mg", "4a", 0, 0.404, 0.153], ["Bi", "4a", 0, 0.4322, 0.7996], ["As", "4a", 0, 0.1644, 0.726]], "relaxed_in": "r²SCAN+rVV10", "starting_structure": "a calculated one from the Open Quantum Materials Database"}, "values": {"largest_r_pm_per_V": null, "largest_n3r_pm_per_V": null, "largest_n3r_over_the_permittivity_along_the_field_pm_per_V": null}, "ground_state": {"method": "r²SCAN+rVV10", "program": "dft", "energy_above_hull_meV_per_atom": 23, "magnetic_order": "none"}, "notes_on_the_results": {"notes": ["This run failed a check, so its figures are only in these notes, as calculated, and aren't given as values. In r²SCAN+rVV10 the least direct gap is only 0.62 eV, under our limit of 0.7 eV, below which a response of third order depends strongly on the gap, and may not be converged.", "The electrons' response keeps r²SCAN's own gap, which is about 0.7 eV on its k-mesh, though a mesh can miss the band edges. The cell is clamped, as above its acoustic resonances, so the part that a piezoelectric strain adds is left out.", "r in pm/V, with its electrons' and its ions' parts in brackets, and x, y and z along a, b and c: r₃₃ = −4.01 (−0.57, −3.44), r₁₃ = +1.31 (+1.22, +0.09), r₅₁ = +1.25 (+1.22, +0.03), r₄₂ = +1.02 (+0.12, +0.90), r₂₃ = +0.39 (+0.12, +0.27), and symmetry gives the rest.", "The largest coefficient for any polarisation of the light and direction of the field is 4.01 pm/V, for light polarised along c and a field along c. The clamped permittivity along that field is 16.3.", "Of that coefficient, taken as positive, the electrons give +0.57 pm/V and the ions +3.44. The ions' largest parts come from the vibrations at 101 cm⁻¹ (+1.79 pm/V, with its kinetic energy 67% on Ba and 27% on Bi), 161 cm⁻¹ (+0.67 pm/V, with 76% on Mg and 21% on As) and 90 cm⁻¹ (+0.57 pm/V, with 55% on Bi and 40% on Ba).", "The electrons' refractive index n at low frequency is 3.074 for light polarised along a, 2.979 along b and 3.073 along c. A field E changes the refractive index n by −n³rE/2.", "The product n³r reaches 117 pm/V, for about the same light and field as r.", "The ratio of n³r to the clamped permittivity along the field reaches 7.14 pm/V, for about the same light and field as r."]}, "run_times": {"this_property": ["r²SCAN DFPT Raman tensors and χ⁽²⁾ with their ground state (10 atoms, 75 k-points, 405-point k-mesh for the density and further k-points of its own for the field's response): 27 min on 16 vCPUs (Intel Xeon).", "r²SCAN+rVV10 finite-difference Γ-point phonons with their ground state (10 atoms, 144 k-points): 1.7 min on 16 vCPUs (AMD EPYC).", "r²SCAN DFPT permittivity and Born charges with their ground state (10 atoms, 144 k-points, further k-points of its own for the field's response): 73 s on 16 vCPUs (AMD EPYC).", "Together these used 8.0 vCPU-hours."]}}